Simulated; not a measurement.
{"material": "Pnma TiSi(001) on Cmcm Zr₃AlN(010)", "family": "joints between two conductors", "design": {"substrate": "Zr3AlN", "film": "TiSi", "fit": 1}, "method": "One abrupt interface between two stoichiometric slabs in vacuum, at 0 K, with the film strained to the substrate. Indices are on the axes of each space group's standard setting. Each crystal was relaxed beforehand in r²SCAN+rVV10 in VASP. The learned potential PET-MAD ranked its faces and endings, and with D3 chose the arrangement, and but for magnetic metals and some other magnets set the film's thinning and inner displacements and each slab's far face, which DFT holds as they are. r²SCAN+rVV10 in our DFT code (PAW, 480 eV, dipole correction) relaxed up to 6 Å on each side of the interface, and the same atoms of each slab alone, for up to three pairs of endings. The values are those of the pair with the highest work of separation less the cost of its two cuts, which is the potential's less what the bare slabs gain in DFT.", "check_against_measurements": {"summary": "The works were compared with published values for 30 pairs. The 6 pairs of solid elements, whose values rest on estimated surface energies, were 0.27 J/m² off (root mean square), but the 24 of a metal on a carbide, nitride or boride, mostly measured as liquid drops and then raised by 28% (the median by which the solid metals' calculated surface energies exceed their liquids' measured surface tensions), were 1.3 J/m² too high on average, and their differences hardly beat predicting none (1.15 against 1.26 J/m²). The work functions of 41 faces, nearly all of elements, were 0.31 eV off, and 0.11 eV too low on average. Works between other compounds, and the distance, are unchecked. About a fifth of the library was added after this comparison: most of its magnets, ordered alloys and semimetals, every crystal of over 24 atoms, and those with Pr, Nd or a noble gas.", "properties": {"work of separation": {"bar": "missed, with an error in a change of 1.18 J/m², against a bar of 0.45 and 1.44 for predicting no change", "least_change_taken_as_resolved": "1.45 J/m²"}, "contact potential": {"bar": "missed, with an error in a change of 0.41 eV, against a bar of 0.30 and 0.82 for predicting no change", "least_change_taken_as_resolved": "0.45 eV"}}}, "warnings": ["Nothing tests how far the two crystals would react in time, or whether this interface could be grown. Other faces, endings or oxygen contents can give very different values."], "caution": "Some of these results are doubtful; see the notes after them.", "substrate": {"formula": "Zr3AlN", "space_group": "Cmcm", "lattice_lengths_A": [3.361, 11.527, 8.983], "face": "(010)", "cells_in_the_ending": 1, "outer_planes_before_relaxing": "Zr₂, Zr at 0.9 Å, N₂ at 1.5 Å, Zr at 2.0 Å", "on_the_relaxed_bare_face": "each element's outermost atom lies at a depth of 0.0 Å for Zr, 1.3 Å for N and 4.2 Å for Al", "bare_work_function_eV": 3.99}, "film": {"formula": "TiSi", "space_group": "Pnma", "lattice_lengths_A": [6.5, 3.627, 4.988], "face": "(001)", "cells_in_the_ending": 1, "outer_planes_before_relaxing": "TiSi, TiSi at 1.2 Å, TiSi at 2.5 Å", "on_the_relaxed_bare_face": "each element's outermost atom lies at a depth of 0.0 Å for Si and 0.1 Å for Ti", "note": "The lattice lengths are the unstrained crystal's, and the bare levels the strained film's.", "bare_work_function_eV": 4.03}, "fit": "5 cells of TiSi(001) on 4 of Zr₃AlN(010), with [100] along [100], in 120.8 Å² and 180 atoms; the film is strained by +3.4% and −0.9% in the plane and −0.4% along its normal", "values": {"work_of_separation_J_per_m2": 3.13, "shortest_distance_across_A": 2.57, "contact_potential_eV": 0.05}, "standard_errors": {}, "definitions": {"work_of_separation_J_per_m2": "The energy to part the interface into two relaxed slabs, with the film still strained.", "shortest_distance_across_A": "The shortest distance between an atom of the substrate and one of the film.", "contact_potential_eV": "The film's work function less the substrate's, on the bare faces that join."}, "search": ["the learned potential PET-MAD, with D3's dispersion, relaxed 30 placings of 3 pairs of endings, and has a work of separation of 3.32 J/m² for this one", "Zr₃AlN ends, before relaxing and in one cell of its face, in Zr₂, Zr at 0.9 Å, N₂ at 1.5 Å, Zr at 2.0 Å", "TiSi ends, before relaxing and in one cell of its face, in TiSi, TiSi at 1.2 Å, TiSi at 2.5 Å"], "other_endings": ["in the same DFT with Zr₃AlN ending in Al, Zr₂ at 1.5 Å, Zr at 2.4 Å, N₂ at 2.9 Å (the cut goes through a plane of Al₂, and leaves it partly filled, with Al), which ranks 0.29 J/m² behind: contact potential −0.75 eV and work of separation 2.80 J/m², with a bare work function of 4.78 eV for Zr₃AlN and Si–Al nearest across (its joined cell's furthest atom, of Si, moved 1.72 Å; less sure, for a rearranged joined cell)", "in the same DFT with Zr₃AlN ending in Al₂, Zr₂ at 1.5 Å, Zr at 2.4 Å, N₂ at 2.9 Å, which ranks 0.50 J/m² behind: contact potential −0.08 eV and work of separation 2.65 J/m², with a bare work function of 4.11 eV for Zr₃AlN and Si–Al nearest across (its joined cell's furthest atom, of Al, moved 1.48 Å; less sure, for a rearranged joined cell and the start of a reaction or of mixing)"], "bonding": "shortest distance across 2.57 Å (Si–Zr, the film's atom first); contacts within 1.17 times their covalent radii and 0.7 Å of both atoms' shortest: Si–Zr 16.6 per nm² at 2.57–3.30 Å, Ti–Zr 12.4 per nm² at 2.70–3.81 Å", "structure": {"cell_A": [[6.722, 0.0, 0.0], [0.0, 17.965, 0.0], [0.0, 0.0, 36.0]], "symbols": "Al Al Zr Zr Zr N N Zr Zr Zr Al Al Zr Zr Zr N N Zr Zr Zr Al Al Zr Zr Zr N N Zr Zr Zr Al Al Zr Zr Zr N N Zr Zr Zr Al Al Zr Zr Zr N N Zr Zr Zr Al Al Zr Zr Zr N N Zr Zr Zr Al Al Zr Zr Zr N N Zr Zr Zr Al Al Zr Zr Zr N N Zr Zr Zr Ti Si Si Ti Ti Si Si Ti Ti Si Si Ti Ti Si Si Ti Ti Si Si Ti Ti Si Si Ti Ti Si Si Ti Ti Si Si Ti Ti Si Si Ti Ti Si Si Ti Ti Si Si Ti Ti Si Si Ti Ti Si Si Ti Ti Si Si Ti Ti Si Si Ti Ti Si Si Ti Ti Si Si Ti Ti Si Si Ti Ti Si Si Ti Ti Si Si Ti Ti Si Si Ti Ti Si Si Ti Ti Si Si Ti Ti Si Si Ti Ti Si Si Ti", "substrate_atoms": 80, "positions_from_the_learned_potential_A": [[1.68, 6.73, 6.53], [6.72, 2.25, 6.7], [6.72, 8.58, 7.97], [6.72, 4.89, 7.97], [1.68, 2.24, 8.96], [1.68, 17.95, 9.43], [1.68, 4.5, 9.43], [1.68, 6.74, 9.96], [0.0, 0.37, 10.9], [6.72, 4.12, 10.9], [0.02, 6.74, 12.25], [1.67, 2.24, 12.26], [1.64, 8.55, 13.81], [1.64, 4.93, 13.81], [0.05, 2.23, 14.54], [0.04, 0.02, 15.17], [0.03, 4.46, 15.19], [3.27, 6.74, 15.79], [1.69, 0.27, 16.78], [1.67, 3.71, 16.81], [1.68, 15.71, 6.53], [6.72, 11.23, 6.7], [6.72, 17.56, 7.97], [6.72, 13.87, 7.97], [1.68, 11.23, 8.96], [1.68, 8.97, 9.43], [1.68, 13.48, 9.43], [1.68, 15.72, 9.96], [0.0, 9.36, 10.9], [6.72, 13.1, 10.9], [0.03, 15.72, 12.27], [1.67, 11.23, 12.26], [1.72, 17.54, 13.76], [1.72, 13.91, 13.76], [0.05, 11.25, 14.54], [0.03, 9.02, 15.19], [0.04, 13.46, 15.16], [3.55, 15.72, 16.06], [1.67, 9.76, 16.81], [1.7, 13.21, 16.78], [5.04, 6.73, 6.53], [3.36, 2.25, 6.7], [3.36, 8.58, 7.97], [3.36, 4.89, 7.97], [5.04, 2.24, 8.96], [5.04, 17.95, 9.43], [5.04, 4.5, 9.43], [5.04, 6.74, 9.96], [3.36, 0.37, 10.9], [3.36, 4.12, 10.9], [3.32, 6.74, 12.27], [5.05, 2.25, 12.28], [5.04, 8.52, 13.7], [5.04, 4.96, 13.7], [3.31, 2.28, 14.51], [3.35, 0.01, 15.19], [3.28, 4.5, 15.2], [6.69, 6.74, 16.0], [5.03, 0.71, 16.44], [5.01, 4.08, 16.44], [5.04, 15.71, 6.53], [3.36, 11.23, 6.7], [3.36, 17.56, 7.97], [3.36, 13.87, 7.97], [5.04, 11.23, 8.96], [5.04, 8.97, 9.43], [5.04, 13.48, 9.43], [5.04, 15.72, 9.96], [3.36, 9.36, 10.9], [3.36, 13.1, 10.9], [3.35, 15.72, 12.24], [5.06, 11.22, 12.28], [5.03, 17.52, 13.72], [5.03, 13.92, 13.71], [3.32, 11.21, 14.51], [3.28, 8.98, 15.2], [3.35, 13.46, 15.19], [6.71, 15.72, 15.63], [5.02, 9.41, 16.44], [5.04, 12.77, 16.43], [2.77, 8.51, 29.36], [1.05, 10.31, 29.47], [4.5, 10.31, 28.55], [6.4, 8.51, 28.33], [2.06, 10.31, 27.05], [3.92, 8.51, 27.0], [0.55, 8.51, 25.95], [5.41, 10.31, 25.89], [3.0, 8.52, 24.61], [1.13, 10.31, 24.52], [4.49, 10.31, 23.49], [6.35, 8.51, 23.43], [2.07, 10.3, 22.16], [3.92, 8.51, 22.03], [0.62, 8.47, 21.08], [5.44, 10.3, 20.98], [3.06, 8.43, 19.57], [1.22, 10.26, 19.59], [4.31, 10.4, 18.66], [6.27, 8.55, 18.8], [2.77, 12.11, 29.36], [1.05, 13.9, 29.47], [4.5, 13.9, 28.55], [6.4, 12.1, 28.33], [2.06, 13.9, 27.05], [3.92, 12.1, 27.0], [0.55, 12.1, 25.95], [5.41, 13.9, 25.89], [3.0, 12.11, 24.61], [1.13, 13.9, 24.52], [4.49, 13.9, 23.49], [6.34, 12.1, 23.43], [2.02, 13.92, 22.12], [3.89, 12.11, 22.06], [0.56, 12.11, 21.06], [5.35, 13.91, 20.91], [2.94, 12.16, 19.71], [1.04, 13.89, 19.5], [4.23, 13.99, 18.52], [6.28, 11.96, 18.71], [2.77, 15.7, 29.36], [1.05, 17.5, 29.47], [4.5, 17.5, 28.55], [6.4, 15.7, 28.33], [2.06, 17.49, 27.05], [3.92, 15.7, 27.0], [0.55, 15.7, 25.95], [5.41, 17.49, 25.89], [3.0, 15.7, 24.61], [1.13, 17.49, 24.52], [4.49, 17.49, 23.49], [6.34, 15.7, 23.4], [2.02, 17.47, 22.13], [3.87, 15.7, 22.05], [0.49, 15.7, 20.99], [5.35, 17.48, 20.91], [2.87, 15.7, 19.68], [1.04, 17.51, 19.49], [4.23, 17.41, 18.51], [6.18, 15.7, 18.48], [2.77, 1.33, 29.36], [1.05, 3.12, 29.47], [4.5, 3.12, 28.55], [6.4, 1.32, 28.33], [2.06, 3.12, 27.05], [3.92, 1.33, 27.0], [0.55, 1.32, 25.95], [5.41, 3.12, 25.89], [3.0, 1.33, 24.61], [1.13, 3.12, 24.52], [4.49, 3.12, 23.49], [6.34, 1.32, 23.43], [2.07, 3.12, 22.16], [3.9, 1.32, 22.06], [0.56, 1.32, 21.07], [5.44, 3.13, 20.98], [2.94, 1.27, 19.72], [1.23, 3.17, 19.59], [4.3, 3.02, 18.64], [6.28, 1.47, 18.72], [2.77, 4.92, 29.36], [1.05, 6.72, 29.47], [4.5, 6.72, 28.55], [6.4, 4.92, 28.33], [2.06, 6.71, 27.05], [3.92, 4.92, 27.0], [0.55, 4.92, 25.95], [5.41, 6.71, 25.89], [3.0, 4.92, 24.61], [1.13, 6.71, 24.52], [4.49, 6.71, 23.49], [6.35, 4.92, 23.43], [2.1, 6.71, 22.16], [3.92, 4.92, 22.03], [0.62, 4.96, 21.08], [5.41, 6.71, 20.86], [3.06, 5.0, 19.57], [1.19, 6.71, 19.44], [4.62, 6.71, 18.14], [6.28, 4.88, 18.8]], "relaxed_positions_A": [[1.68, 6.73, 6.53], [6.72, 2.25, 6.7], [6.72, 8.58, 7.97], [6.72, 4.89, 7.97], [1.68, 2.24, 8.96], [1.68, 17.95, 9.43], [1.68, 4.5, 9.43], [1.68, 6.74, 9.96], [0.0, 0.37, 10.9], [6.72, 4.12, 10.9], [0.02, 6.74, 12.27], [1.68, 2.24, 12.29], [1.67, 8.58, 13.79], [1.67, 4.89, 13.79], [0.08, 2.24, 14.59], [0.08, 0.0, 15.18], [0.06, 4.46, 15.19], [3.32, 6.74, 15.74], [1.71, 0.32, 16.79], [1.67, 3.82, 16.87], [1.68, 15.71, 6.53], [6.72, 11.23, 6.7], [6.72, 17.56, 7.97], [6.72, 13.87, 7.97], [1.68, 11.23, 8.96], [1.68, 8.97, 9.43], [1.68, 13.48, 9.43], [1.68, 15.72, 9.96], [0.0, 9.36, 10.9], [6.72, 13.1, 10.9], [0.03, 15.72, 12.29], [1.68, 11.23, 12.29], [1.73, 17.56, 13.77], [1.73, 13.88, 13.77], [0.08, 11.24, 14.59], [0.06, 9.01, 15.19], [0.08, 13.47, 15.17], [3.52, 15.72, 16.01], [1.67, 9.64, 16.88], [1.72, 13.15, 16.79], [5.04, 6.73, 6.53], [3.36, 2.25, 6.7], [3.36, 8.58, 7.97], [3.36, 4.89, 7.97], [5.04, 2.24, 8.96], [5.04, 17.95, 9.43], [5.04, 4.5, 9.43], [5.04, 6.74, 9.96], [3.36, 0.37, 10.9], [3.36, 4.12, 10.9], [3.34, 6.74, 12.28], [5.05, 2.24, 12.33], [5.05, 8.56, 13.7], [5.05, 4.92, 13.7], [3.31, 2.27, 14.58], [3.35, 0.01, 15.21], [3.3, 4.5, 15.22], [6.7, 6.74, 15.86], [5.09, 0.62, 16.45], [5.07, 4.05, 16.46], [5.04, 15.71, 6.53], [3.36, 11.23, 6.7], [3.36, 17.56, 7.97], [3.36, 13.87, 7.97], [5.04, 11.23, 8.96], [5.04, 8.97, 9.43], [5.04, 13.48, 9.43], [5.04, 15.72, 9.96], [3.36, 9.36, 10.9], [3.36, 13.1, 10.9], [3.36, 15.72, 12.26], [5.05, 11.23, 12.33], [5.04, 17.54, 13.73], [5.04, 13.9, 13.72], [3.32, 11.21, 14.58], [3.3, 8.97, 15.23], [3.35, 13.46, 15.2], [6.75, 15.72, 15.65], [5.07, 9.44, 16.46], [5.1, 12.88, 16.44], [2.68, 8.51, 29.45], [0.96, 10.31, 29.56], [4.41, 10.31, 28.64], [6.31, 8.51, 28.42], [1.97, 10.3, 27.14], [3.84, 8.51, 27.09], [0.46, 8.51, 26.04], [5.33, 10.31, 25.98], [2.91, 8.51, 24.7], [1.05, 10.3, 24.61], [4.41, 10.3, 23.58], [6.27, 8.51, 23.51], [1.97, 10.3, 22.23], [3.84, 8.51, 22.12], [0.52, 8.41, 21.12], [5.37, 10.28, 21.06], [2.93, 8.38, 19.72], [1.09, 10.21, 19.64], [4.21, 10.29, 18.72], [6.24, 8.41, 18.82], [2.68, 12.1, 29.45], [0.96, 13.9, 29.56], [4.41, 13.9, 28.64], [6.31, 12.1, 28.42], [1.97, 13.9, 27.14], [3.84, 12.1, 27.09], [0.46, 12.1, 26.04], [5.33, 13.9, 25.98], [2.91, 12.11, 24.7], [1.05, 13.9, 24.61], [4.41, 13.9, 23.58], [6.27, 12.1, 23.5], [1.94, 13.92, 22.19], [3.82, 12.1, 22.13], [0.47, 12.11, 21.11], [5.28, 13.9, 20.98], [2.85, 12.11, 19.79], [0.95, 13.87, 19.5], [4.14, 13.94, 18.59], [6.17, 11.91, 18.74], [2.68, 15.7, 29.45], [0.96, 17.49, 29.56], [4.41, 17.49, 28.64], [6.31, 15.7, 28.42], [1.97, 17.49, 27.14], [3.84, 15.7, 27.09], [0.46, 15.69, 26.04], [5.33, 17.49, 25.98], [2.91, 15.7, 24.7], [1.05, 17.49, 24.61], [4.41, 17.49, 23.58], [6.27, 15.69, 23.47], [1.94, 17.48, 22.19], [3.81, 15.7, 22.11], [0.41, 15.7, 21.02], [5.28, 17.5, 20.97], [2.8, 15.7, 19.75], [0.96, 17.52, 19.49], [4.15, 17.46, 18.58], [6.06, 15.7, 18.52], [2.68, 1.33, 29.45], [0.96, 3.12, 29.56], [4.41, 3.12, 28.64], [6.31, 1.32, 28.42], [1.97, 3.12, 27.14], [3.84, 1.32, 27.09], [0.46, 1.32, 26.04], [5.33, 3.12, 25.98], [2.91, 1.33, 24.7], [1.05, 3.12, 24.61], [4.41, 3.12, 23.58], [6.27, 1.32, 23.5], [1.97, 3.13, 22.23], [3.82, 1.32, 22.13], [0.47, 1.32, 21.12], [5.37, 3.14, 21.05], [2.86, 1.32, 19.8], [1.1, 3.22, 19.64], [4.21, 3.13, 18.7], [6.18, 1.51, 18.76], [2.68, 4.92, 29.45], [0.96, 6.71, 29.56], [4.41, 6.71, 28.64], [6.31, 4.92, 28.42], [1.97, 6.71, 27.14], [3.84, 4.92, 27.09], [0.46, 4.92, 26.04], [5.33, 6.71, 25.98], [2.91, 4.92, 24.7], [1.05, 6.71, 24.61], [4.41, 6.71, 23.58], [6.27, 4.91, 23.51], [2.0, 6.71, 22.27], [3.84, 4.92, 22.12], [0.52, 5.01, 21.13], [5.23, 6.71, 20.93], [2.94, 5.04, 19.72], [1.64, 6.72, 17.99], [4.47, 6.71, 18.3], [6.26, 5.03, 18.83]], "largest_force_eV_per_A": 0.042}, "notes_on_the_results": {"warnings": ["The joined cell has rearranged, moving an atom of Si in TiSi by 1.8 Å, and another search could end elsewhere."]}, "run_times": ["structure search with the learned potential PET-MAD and D3 (180 atoms): 292 s on 16 vCPUs (AMD EPYC).", "r²SCAN+rVV10 relaxation of a slab in our DFT code, 7 runs (80 to 180 atoms): 165 to 872 s each on 16 vCPUs (AMD EPYC, Intel Xeon).", "r²SCAN+rVV10 single point of a slab in our DFT code, 7 runs (80 to 180 atoms): 66 to 394 s each on 16 vCPUs (AMD EPYC)."]}